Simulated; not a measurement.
{"formula": "LaPd4Sn12", "space_group": "Im-3", "property": "relaxed structure and formation energy", "method": {"name": "r²SCAN", "program": "dft", "known_error": "On alloys and other crystals with few anions or none in our tests, it missed measured formation enthalpies by 0.05 eV per atom and volumes by 1.5% on average. Its competing phases and elements may have used any of our builds. Put on one zero, their energies agreed within 0.13 meV per atom in nine of ten, but about one magnetic run in fifty ended in another state."}, "notes": ["A learned potential took the relaxation's first steps, and DFT finished it. No distortion of lower symmetry was looked for, except any that an order of spins or orbitals brings, so the crystal may be unstable against one.", "The values with spin–orbit coupling rest on a further run, with no atom moved. All the others leave it out.", "The hull is built from a list of measured and predicted phases of these elements, in the same method. Most of those were relaxed by a learned potential and then loosely by DFT, which in a few left the potential's cell as it was.", "In our tests the cohesive energies of 22 transition metals missed by 0.4 eV per atom on average, and a compound carries its elements' errors in proportion.", "The states at the Fermi level are averaged over about 0.1 eV.", "The formation energy is relative to double hcp La, fcc Pd (ferromagnetic in r²SCAN, unlike the real metal; the moments lower that metal by about 10 meV per Pd atom) and grey Sn.", "Our list of phases has no other structure of this formula, so none was compared.", "r²SCAN puts grey tin, the reference for Sn, about 0.1 eV per atom too far below white tin, the metal (against the real difference in Mehl et al., arXiv:2010.07168). So a metal's formation energy can be about 0.1 eV too high for each Sn atom, as our fit to measured intermetallics also finds, with a wide scatter. That changes its energy above the hull only where elemental Sn is a competing phase."], "values": {"formation_energy_eV_per_atom": -0.352, "energy_above_hull_meV_per_atom": 33, "cohesive_energy_eV_per_atom": 3.85, "band_gap_eV": 0.0, "states_at_fermi_level_per_eV_per_atom": 0.47, "unenhanced_sommerfeld_coefficient_mJ_per_K2_per_mol_of_atoms": 1.1, "density_g_per_cm3": 7.83, "volume_Å3_per_atom": 24.8, "magnetic_order": "none", "formation_energy_with_spin_orbit_eV_per_atom": -0.351, "band_gap_with_spin_orbit_eV": 0.0, "states_at_fermi_level_with_spin_orbit_per_eV_per_atom": 0.46, "dimensions_of_bonding": 3, "is_polar": false, "nearest_neighbours_Å": {"Pd–Sn": 2.67, "La–Sn": 3.6}, "neighbours": {"La": "12 Sn at 3.60 Å", "Pd": "6 Sn at 2.67 Å [octahedron, angles 83 to 97°]", "Sn": "2 Pd at 2.67 Å, 2 Sn at 2.92 and 3.02 Å and 1 La at 3.60 Å [4 more Sn at 3.53 Å]"}, "lowest_mixture_of_other_formulas": [{"formula": "PdSn2", "space_group": "Fm-3m", "share_of_atoms": 0.618, "formation_energy_eV_per_atom": -0.338, "structure_is_by_analogy": true}, {"formula": "La2PdSn6", "space_group": "Cmce", "share_of_atoms": 0.265, "formation_energy_eV_per_atom": -0.668, "structure_is_by_analogy": true}, {"formula": "Sn", "share_of_atoms": 0.118}], "energy_above_that_mixture_meV_per_atom": 33}, "structure": {"cell": {"a": 9.447}, "sites": [["La", "2a", 0, 0, 0], ["Pd", "8c", 0.25, 0.25, 0.25], ["Sn", "24g", 0, 0.16, 0.3453]], "relaxed_in": "r²SCAN", "before_relaxation": {"source": "a calculated one from the Alexandria database", "space_group": "Im-3", "cell": {"a": 9.509}, "sites": [["La", "2a", 0, 0, 0], ["Pd", "8c", 0.25, 0.25, 0.25], ["Sn", "24g", 0, 0.1597, 0.3442]]}}, "notes_on_the_results": {"notes": ["The PdSn₂ in the mixture lies 7 meV per atom below a measured form, which is in space group I4_1/acd (COD 1536200).", "The relaxed crystal is itself among the listed phases, one from Alexandria.", "No moments survive from a start with parallel spins."]}, "run_times": {"relaxation_and_ground_state": ["The learned potential PET-MAD, first guess at the structure, which DFT may not use (17 atoms): 16 s on 4 vCPUs (AMD EPYC).", "r²SCAN single point, 3 runs (17 atoms): from 7 s (3×3×3 k-mesh, spin-polarised) to 12 s (5×5×5 k-mesh, spin-polarised, light settings) on 4 vCPUs (AMD EPYC 9R45), summing to 28 s.", "r²SCAN single point (17 atoms, 5×5×5 k-mesh, light settings): 4 s on 16 vCPUs (AMD EPYC).", "r²SCAN relaxation (17 atoms, 5×5×5 k-mesh, 4 steps): 10 s on 16 vCPUs (AMD EPYC).", "r²SCAN single point with band energies (17 atoms, 5×5×5 k-mesh, bands at 35 k-points): 60 s on 4 vCPUs (Intel Xeon Platinum 8124M).", "r²SCAN single point with density of states (17 atoms, 4×4×4 k-mesh, 8×8×8 k-mesh for the density of states): 32 s on 4 vCPUs (Intel Xeon 6975P-C).", "r²SCAN+SOC single point with density of states (17 atoms, 4×4×4 k-mesh, 8×8×8 k-mesh for the density of states): 57 s on 4 vCPUs (Intel Xeon 6975P-C).", "Together these used 17 vCPU-minutes."]}}